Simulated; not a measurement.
{"formula": "Ga4As3P", "space_group": "P-43m", "property": "Seebeck coefficient against doping and temperature", "of": {"carriers": "holes"}, "method": {"name": "Boltzmann equation at a constant relaxation time, on HSE06's bands with spin–orbit coupling, as our own script fitted them to its levels and r²SCAN's", "program": "The DFT code and BoltzTraP2 26.3.1"}, "notes": ["BoltzTraP2 interpolated the bands from 134 k-points that symmetry leaves distinct, and misses further points near the edges by about 3 meV.", "Each mass is that of one parabolic band with as many holes and the same conductivity or Seebeck coefficient.", "While one sign of carrier conducts, the coefficient depends on how the relaxation time changes with energy, and not on its length. The second set of values has scattering in proportion to the density of states, which in doped crystals missed measurements by more, nearly always falling short, and sometimes had the wrong sign.", "Doping only moves the Fermi level in the static crystal's bands, which is crude at 10²¹ per cm³. Phonon drag and polarons are left out, and whether the crystal can be so doped or so heated isn't calculated.", "The remaining notes are on the crystal's structure and ground state.", "The gap in r²SCAN is typically 20 to 30% too narrow, by our tests."], "caution": "Some of these results are doubtful; see the notes after them.", "values": {"net_doping_per_cm3": [1e+18, 1e+19, 1e+20, 1e+21], "seebeck_coefficient_microvolt_per_K": {"300 K": [439, 248, 101, 39], "600 K": [554, 358, 184, 74], "900 K": [627, 430, 245, 105]}, "seebeck_coefficient_with_scattering_by_density_of_states_microvolt_per_K": {"300 K": [373, 186, 52, 21], "600 K": [474, 280, 112, 39], "900 K": [540, 344, 164, 58]}, "conductivity_over_relaxation_time_1e18_per_ohm_m_s": {"300 K": [0.069, 0.68, 6.3, 57], "600 K": [0.063, 0.63, 6.0, 57], "900 K": [0.06, 0.6, 5.9, 56]}, "undoped_seebeck_coefficient_microvolt_per_K": {"900 K": -469}, "undoped_seebeck_coefficient_with_scattering_by_density_of_states_microvolt_per_K": {"900 K": -853}, "undoped_conductivity_over_relaxation_time_1e18_per_ohm_m_s": {"900 K": 0.00024}, "undoped_carriers_of_each_sign_per_cm3": {"900 K": 1100000000000000.0}, "fermi_level_below_the_valence_band_top_eV": {"300 K": [-0.06, 0.0, 0.11, 0.37], "600 K": [-0.19, -0.07, 0.08, 0.36], "900 K": [-0.35, -0.17, 0.03, 0.35]}, "conductivity_mass_in_electron_masses": {"300 K": [0.41, 0.41, 0.45, 0.5], "600 K": [0.44, 0.45, 0.47, 0.5], "900 K": [0.47, 0.47, 0.48, 0.5]}, "seebeck_mass_in_electron_masses": {"300 K": [0.66, 0.67, 0.79, 1.3], "600 K": [0.8, 0.81, 0.9, 1.3], "900 K": [0.94, 0.95, 1.0, 1.3]}, "highest_power_factor_over_relaxation_time_1e10_W_per_m_K2_s": {"300 K": 8.6, "600 K": 31, "900 K": 62}, "doping_at_that_power_factor_per_cm3": {"300 K": 9e+20, "600 K": 1e+21, "900 K": 1e+21}, "seebeck_coefficient_at_that_power_factor_microvolt_per_K": {"300 K": 41, "600 K": 75, "900 K": 105}, "with_a_coefficient_of_at_least_100_microvolt_per_K": {"highest_power_factor_over_relaxation_time_1e10_W_per_m_K2_s": {"300 K": 6.4, "600 K": 29}, "doping_at_that_power_factor_per_cm3": {"300 K": 1e+20, "600 K": 5e+20}, "seebeck_coefficient_at_that_power_factor_microvolt_per_K": {"300 K": 101, "600 K": 101}}, "gap_of_these_bands_eV": 1.59}, "structure": {"cell": {"a": 5.611}, "sites": [["Ga", "4e", 0.2457, 0.2457, 0.2457], ["As", "3c", 0, 0.5, 0.5], ["P", "1a", 0, 0, 0]], "relaxed_in": "r²SCAN", "starting_structure": "an ordered model of a disordered alloy, made by putting other elements into a structure from the Materials Project or the Crystallography Open Database and relaxing it with the learned potential PET-OMat"}, "ground_state": {"method": "r²SCAN", "program": "dft", "energy_above_hull_meV_per_atom": 5, "magnetic_order": "none"}, "notes_on_the_results": {"notes": ["The bands are r²SCAN's, corrected by a fit to HSE06's own levels at 35 k-points. Near the edges the fit misses a point that is left out of it by about 3 meV, on average.", "The bands have a gap of 1.59 eV, against a gap of 1.19 eV in r²SCAN with spin–orbit coupling.", "Within 0.3 eV of their top, the valence bands have maxima at Γ (one valley, shared by 2 bands).", "The undoped values hang on the gap, and the coefficient above all on the assumption that electrons and holes have the same relaxation time. At 900 K they hold only for a perfect crystal, since a real one's defects can outnumber so few carriers. At 900 K the coefficient can be tens of μV/K off, since the sums count no state over 18 kT from the Fermi level. At 300 and 600 K the gap is too wide for the sums to give them.", "The highest power factor is sought among the dopings of 10¹⁷ to 10²¹ per cm³ that give the coefficient the carriers' own sign, and leave the Fermi level within 0.5 eV of the gap. At 900 K it is still rising at one of those limits. At 300 and 600 K its coefficient is under 100 μV/K in size, so the carriers' own conduction of heat would leave a poor thermoelectric."], "on_the_method": {"known_error": "In our only tests with gaps over 1 eV in r²SCAN, on three oxides and TiCoSb, whose gaps reach 2.2 eV, it fell short of all 14 measured coefficients, typically by a third."}}, "run_times": {"this_property": ["r²SCAN+SOC single point with band energies, 3 runs (8 atoms, 54 k-points): from 20 s (bands at 4 k-points) to 33 s (bands at 19 k-points) on 4 vCPUs (Intel Xeon), summing to 79 s.", "r²SCAN+SOC single point with band energies, 2 runs (8 atoms, 54 k-points): 19 s (bands at 65 k-points) and 21 s (bands at 70 k-points) on 16 vCPUs (AMD EPYC).", "Gaussian-process model of a hybrid's correction to the bands, 3 runs: 1 to 2 s each on 4 vCPUs (AMD EPYC), summing to 5 s.", "HSE06+SOC single point with band energies, 2 runs (8 atoms, 3×3×3 k-mesh, light settings): 96 s (bands at 13 k-points) and 2.5 min (bands at 18 k-points) on 16 vCPUs (AMD EPYC).", "BoltzTraP2, band interpolation and Boltzmann transport (8 atoms, 20 bands, 134 irreducible k-points): 10 s on 4 vCPUs (AMD EPYC).", "BoltzTraP2, band interpolation and search for valleys (8 atoms, 20 bands, 134 irreducible k-points): 11 s on 4 vCPUs (AMD EPYC).", "Together these used 83 vCPU-minutes."]}}